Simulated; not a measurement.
{"formula": "ScHfAl2", "space_group": "Cmmm", "property": "optical response and colour of a metal", "method": {"name": "r²SCAN", "program": "dft", "known_error": "In our tests on 21 metals, its reflectance near 633 nm missed the measured one by 4 percentage points in the median, but by 19 to 28 in copper, TiN and AuAl₂, and in an earlier test by 38 in VN."}, "notes": ["The spectrum is that of independent particles, without local fields or spin–orbit coupling. The free electrons' damping isn't calculated, but taken as 0.1 eV. The transitions between bands are smeared by 0.1 eV, and their lifetimes, which would smooth peaks and dips, are left out.", "A reflectance is a flat surface's at normal incidence, and the colour is that of its mirror reflection in daylight. They and ε are means over polarisations. The film is free-standing and has that mean ε, and the sunlight is AM1.5G. The sphere is far smaller than the wavelength, and a value for a range is a mean over photon energy.", "These are the figures of the magnetic order that is given, and can change much with that order. The plasma energy and colour can be far off if the moments are false.", "The lowest plasmon is taken as the first energy at which ε₁ rises through zero with an ε₂ under 2, or under 5 if that zero is sharp. The strongest peak of energy loss can lie far higher. Over 8 eV ε₁ often grazes zero, so the plasmon can be many eV wide, and another zero could have counted. Its energy hasn't been tested against measurement."], "caution": "The crystal's structure or ground state is in some doubt; see the notes after the results.", "structure": {"cell": {"a": 6.089, "b": 8.321, "c": 2.986}, "sites": [["Sc", "2a", 0, 0, 0], ["Hf", "2b", 0.5, 0, 0], ["Al", "4f", 0.25, 0.25, 0.5]], "relaxed_in": "r²SCAN", "starting_structure": "a calculated one from the Alexandria database"}, "values": {"unscreened_plasma_energy_of_free_electrons_eV": 4.19, "least_unscreened_plasma_energy_over_polarisations_eV": 4.06, "polarisation_of_plasmon_and_onset": "none, as they are those of the mean ε", "lowest_plasmon_eV": 15.57, "interband_onset_eV": null, "reflectance_percent": {"450 nm": 48, "550 nm": 51, "633 nm": 53, "650 nm": 53}, "permittivity_at_633_nm": {"ε1": -0.75, "ε2": 18}, "interband_ε2": {"0.5 eV": 55, "0.75 eV": 36, "1 eV": 29, "1.25 eV": 24, "1.5 eV": 21, "2 eV": 18, "3 eV": 13, "5 eV": 9.2}, "plasmonic_quality_−ε1/ε2_at_633_nm": 0.04, "colour_CIELAB": {"L*": 77, "a*": 1, "b*": 3, "C*": 3}, "sunlight_absorbed_by_an_opaque_piece_percent": 43, "daylight_through_a_10_nm_film_percent": 27, "width_of_hyperbolic_range_eV": 0.0, "absorption_of_a_small_sphere_in_water_um2_per_um3": {"400 to 700 nm": 17, "700 to 1350 nm": 6.1}, "mean_interband_ε2_from_800_to_2500_nm": 31}, "ground_state": {"method": "r²SCAN", "program": "dft", "energy_above_hull_meV_per_atom": 65, "magnetic_order": "antiferromagnetic"}, "notes_on_the_results": {"notes": ["The free electrons' plasma energy is 4.19 eV (4.1 along a, 4.1 along b and 4.4 along c). The mean ε₁ first rises through zero at 2.46 eV, but with an ε₂ of 15 that is too damped to count as a plasmon. The lowest zero that is sharp, or has little loss, is the plasmon at 15.57 eV.", "The mean ε₂ of the transitions between bands is already over 1 at 0.3 eV, the lowest energy that is looked at, so no onset is given. A clear window, in which it stays under 1 just above the plasmon, is looked for only where the plasmon lies under 5 eV.", "At 633 nm, by axis, ε is 0.99 + 17i along a, −0.47 + 17i along b and −2.8 + 20i along c. Depending on the polarisation, it reflects 50% along a, 52% along b and 56% along c, a contrast of 6 points.", "The absorption of a small sphere of it in water has no strong, clear peak between 0.5 and 5 eV, but rises to 53 μm² per μm³ by 5 eV. The sphere's plasmon needs ε₁ near −3.5 and a small ε₂.", "From 1.39 eV to 3.70 eV, ε₁ is negative for one polarisation and positive for another, and that is the widest of several such stretches. But to count as hyperbolic it has to be larger in size than ε₂ in both, and no such range is 0.05 eV wide. Within that stretch it comes nearest at 1.52 eV, where ε is 3.0 + 19i along a, −3.6 + 23i along b and −2.2 + 23i along c.", "The remaining notes are on the crystal's structure and ground state.", "DFT often gives a metal weak moments that the real one lacks, so this one's may not be real."]}, "run_times": {"this_property": ["r²SCAN single point with independent-particle optics (8 atoms, 1,440 k-points, 720-point k-mesh for the optics, 110 bands, k·p interpolation between the k-points, spin-polarised): 80 s on 16 vCPUs (AMD EPYC)."]}}